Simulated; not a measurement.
{"formula": "AgMg2AlSe4", "space_group": "I-42m", "property": "point defect", "of": {"defect": "Sc on Mg's site"}, "method": {"name": "DD-RSH-CAM supercell at one k-point, with the atoms held where r²SCAN+rVV10 left them after a search in PBEsol, and corrected for its size", "program": "VASP 6.6.1, with our DFT code for the band gap and the permittivities, and pydefect 0.10.1 for the correction", "known_error": "Seventeen donors' levels were 0.19 eV from measured ones on average, but the six deeper than 0.1 eV were 0.4 off and the worst 1.7."}, "notes": ["Charges from +1 to −3 were calculated, in a supercell of 48 atoms whose images lie 11.0 Å apart. There, at one mean-value k-point, away from Γ, VASP relaxed 16 defect structures with PBEsol, and then, with r²SCAN+rVV10, the best at each charge that the defect held. A relaxation stops, often at its first step in the second functional, once it is predicted to gain under 4 meV more in the first or 8 meV in the second, and that gain is counted. One that runs out of steps may have up to 50 meV left. The size correction (after Kumagai and Oba) uses a static permittivity of 7.2 to 7.4 by axis.", "VASP then ran DD-RSH-CAM on six of the defect's structures and on the perfect cell, with the atoms held. Those are the states that were stable in r²SCAN or might become so, with any other spin that lay lowest in PBEsol but that neither of the two could hold, and the hybrid hasn't tested any other charge. The valence-band top is the perfect cell's highest level, moved by r²SCAN's step from its k-point to the true top, and the gap of 3.7 eV is DD-RSH-CAM's by our DFT code. DD-RSH-CAM's share of exact exchange falls from 100% at short range to 20% at long range, which is the inverse of the crystal's electronic permittivity, and is half way between at 0.4 Å.", "Where Sc has a partly filled d or f shell, its levels are less sure, since its structures and spins come from semilocal functionals, and a hybrid too can misplace such a shell.", "Only the nearest neighbours are listed, so longer bonds may be left out.", "The remaining notes are on the crystal's structure and ground state.", "r²SCAN+rVV10 puts Cu's and Ag's filled d levels too high, so such a compound's gap is typically 0.6 to 1.1 eV too narrow, and can close."], "structure": {"cell": {"a": 5.972, "c": 11.287}, "sites": [["Ag", "2a", 0, 0, 0], ["Mg", "4d", 0, 0.5, 0.25], ["Al", "2b", 0, 0, 0.5], ["Se", "8i", 0.2305, 0.2305, 0.3775]], "relaxed_in": "r²SCAN+rVV10", "starting_structure": "a calculated one from the Alexandria database"}, "values": {"host_band_gap_eV": 3.7, "stable_charges": [1, 0], "further_charges_may_be_stable": true, "transition_levels": [{"charges": "+1/0", "above_valence_band_eV": 3.01, "below_conduction_band_eV": 0.69}]}, "ground_state": {"method": "r²SCAN+rVV10", "program": "our DFT code", "energy_above_hull_meV_per_atom": 10, "magnetic_order": "none"}, "notes_on_the_results": {"notes": ["As the Fermi level rises through the gap, the defect's charge goes from +1 to 0. (+1/0) lies 3.01 eV above the valence-band top and 0.69 eV below the conduction-band bottom. No negative state was found to be stable in the gap (but no starting structure put a second electron into the first one's distortion).", "Counting from the valence-band top, the study from r²SCAN+rVV10's energies, in HSE06's gap of 2.9 eV, has (+1/0) at 2.19 eV. That puts (+1/0) 0.72 eV below HSE06's conduction-band bottom. That study's energy at a charge of 0 isn't plain r²SCAN's, whose self-interaction tends to spread a carrier. The trapped electron's energy is taken from its orbital, as calculated in the same structure without that carrier.", "At a charge of +1, it has 4 Se at 2.59 Å, where Mg had 4 Se at 2.56 Å. At a charge of 0, with one unpaired electron and 93% of the atoms' spin on one Sc, it has 4 Se at 2.64 Å, where Mg had 4 Se at 2.56 Å.", "With self-interaction taken out, the study in r²SCAN traps an electron 0.72 eV from the conduction-band bottom, at a charge of 0. Methods can differ by half an eV or more on such a carrier, even on one structure."]}, "run_times": {"this_property": ["Our DFT code, r²SCAN DFPT permittivity and Born charges with their ground state (8 atoms, 75 k-points, further k-points of its own for the field's response): 30 s on 4 vCPUs (Intel Xeon Platinum 8488C).", "Our DFT code, RPA@r²SCAN dielectric matrix at one q-point with its ground state (8 atoms, 4 k-points, 840 empty bands, 150 eV screening cutoff): 21 s on 16 vCPUs (AMD EPYC).", "Our DFT code, DD-RSH-CAM single point (8 atoms, 75 k-points): 43 s on 16 vCPUs (AMD EPYC).", "Our DFT code, DD-RSH-CAM's screened stand-in single point with band energies (8 atoms, 75 k-points, bands at 1 k-point): 55 s on 16 vCPUs (AMD EPYC).", "Our DFT code, r²SCAN single point, 2 runs (8 atoms): 6 s (75 k-points) and 15 s (200 k-points) on 4 vCPUs (Intel Xeon).", "Our DFT code, r²SCAN single point with band energies, 3 runs (8 atoms): from 6 s (75 k-points, bands at 10 k-points) to 13 s (75 k-points, bands at 50 k-points) on 4 vCPUs (Intel Xeon), summing to 28 s.", "Our DFT code, HSE06 single point with band energies (8 atoms, 75 k-points, bands at 1 k-point): 47 s on 16 vCPUs (AMD EPYC).", "Our DFT code, r²SCAN DFPT Γ-point phonons, permittivity and Born charges with their ground state (8 atoms, 75 k-points, further k-points of its own for the field's response): 67 s on 4 vCPUs (Intel Xeon 6975P-C).", "pydefect, finite-size charge corrections, 27 runs: 2 to 4 s each on 4 vCPUs (AMD EPYC), summing to 76 s.", "Its runs, timed or not, include those on the perfect crystal, and the semilocal search for the defect's structures."]}}